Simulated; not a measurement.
{"formula": "Hf2PdPtSn2", "space_group": "Pm", "property": "spin–orbit splittings at the band edges", "method": {"name": "r²SCAN with spin–orbit coupling", "program": "dft", "known_error": "In our tests on 11 semiconductors with no atom heavier than tellurium, r²SCAN's split-off energies were typically 5% under the measured ones (in Carrier and Wei, arXiv:cond-mat/0403409), while its gaps are usually too narrow, and its spin splittings have had only one test against measurement (Sakano et al., arXiv:1205.3005)."}, "notes": ["The bands, and so the gap, were made self-consistent with spin–orbit coupling, with no atom moved.", "Coordinates of k are in the reciprocal axes of the conventional cell.", "The remaining notes are on the crystal's structure and ground state.", "In an intermetallic compound, boride, carbide or silicide of a transition metal, the gap in r²SCAN can be too wide as well as too narrow."], "structure": {"cell": {"a": 7.759, "b": 4.479, "c": 14.855, "beta": 100.01}, "sites": [["Hf", "1a", 0, 0, 0], ["Hf", "1a", 0.2494, 0, 0.7495], ["Hf", "1a", 0.4985, 0, 0.4989], ["Hf", "1a", 0.7491, 0, 0.2496], ["Hf", "1b", 0.2476, 0.5, 0.2489], ["Hf", "1b", 0.4968, 0.5, 0.9987], ["Hf", "1b", 0.7471, 0.5, 0.7489], ["Hf", "1b", 0.9978, 0.5, 0.4989], ["Pd", "1a", 0.4358, 0, 0.3113], ["Pd", "1a", 0.6857, 0, 0.0618], ["Pd", "1a", 0.9357, 0, 0.8118], ["Pd", "1b", 0.9357, 0.5, 0.3115], ["Pt", "1a", 0.186, 0, 0.5619], ["Pt", "1b", 0.1862, 0.5, 0.062], ["Pt", "1b", 0.4358, 0.5, 0.8115], ["Pt", "1b", 0.6855, 0.5, 0.5617], ["Sn", "1a", 0.123, 0, 0.3729], ["Sn", "1a", 0.3764, 0, 0.1252], ["Sn", "1a", 0.6264, 0, 0.8754], ["Sn", "1a", 0.8739, 0, 0.6254], ["Sn", "1b", 0.1203, 0.5, 0.8734], ["Sn", "1b", 0.3728, 0.5, 0.6239], ["Sn", "1b", 0.6226, 0.5, 0.3727], ["Sn", "1b", 0.8708, 0.5, 0.1245]], "relaxed_in": "r²SCAN", "starting_structure": "a calculated one from the Open Quantum Materials Database"}, "values": {"r²SCAN_gap_without_the_coupling_eV": 0.65, "r²SCAN_gap_with_the_coupling_eV": 0.59, "valence_top_at": "near k = (0, 0, 0.17)", "conduction_bottom_at": "near k = (0.5, 0.49, −0.5)", "valence_spin_splitting_meV": 35, "conduction_spin_splitting_meV": 4, "conduction_spin_splitting_coefficient_α_eV_Å": 0.16}, "ground_state": {"method": "r²SCAN", "program": "dft", "energy_above_hull_meV_per_atom": 1, "magnetic_order": "none"}, "notes_on_the_results": {"notes": ["Without the coupling, the valence edge at Γ has three levels within 2.0 meV. With it, the second pair of levels there lies under 1 meV lower than the first, and the third 213 meV lower. The closest fit to one threefold level has a split-off energy of 213 meV. That doesn't count as a value, since without the coupling another level lies 379 meV lower, and the coupling here may be strong enough to mingle the two.", "Without the coupling, the conduction edge isn't a threefold level that lies clear of the other bands, so it gets no split-off energy.", "Spins at the valence edge: the band's two branches lie 35 meV apart. The edge lies 0.072 Å⁻¹ from Γ, where time reversal makes them meet, and 5.1 meV higher than the band there. At Γ the level is fourfold, or nearly, so no one linear coefficient describes it. In the directions that were tried, a step of 0.004 Å⁻¹ parts the two levels nearest the gap as an α of up to 0.18 eV Å would, which doesn't count.", "Spins at the conduction edge: the band's two branches lie 4.4 meV apart. The edge lies 0.015 Å⁻¹ from the zone-boundary point k = (0.5, 0.5, −0.5), where time reversal makes them meet, and 1.1 meV lower than the band there. Near that point they part by 2αk, with a linear coefficient α of 0.16 eV Å across [3 0 1] and next to nothing along it. The spins turn the opposite way to k as k goes round the point, in Dresselhaus's pattern. Their component along any one axis makes up at most 52% of their squared length, with each direction of k weighted by its splitting squared. Rashba's pattern makes up 0% of the spins' squared length, with the same weights."]}, "run_times": {"this_property": ["r²SCAN+SOC single point with band energies (24 atoms, 36 k-points, with a search for the band edges over many further k-points): 11 min on 16 vCPUs (Intel Xeon)."]}}